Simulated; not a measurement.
{"formula": "PdSe6Br2", "space_group": "P-1", "property": "large polarons", "method": {"name": "r²SCAN+rVV10, by Fröhlich's model and Feynman's solution of it, from the band masses, the Born charges and the vibrations at Γ, with the response to a field in r²SCAN", "program": "dft", "known_error": "In our tests on six simple semiconductors and halides, the electrons' coupling lay within 20% of the value that follows from measurements in five (listed by Devreese, arXiv:cond-mat/0004497) and was half of it in CuCl (whose measured phonon we took from memory), and holes, edges of d or f bands and compounds of Pb, Bi or Po weren't tested."}, "notes": ["Spin–orbit coupling is left out. Where an edge is made of the levels of Se or Br, other than s levels, it can change that carrier's mass severalfold, and the other values change with the mass.", "Masses are in electron masses, at the polar phonons' energy from each band edge, and α is the Fröhlich coupling. The model leaves out short-range forces, which can trap a carrier whatever its α.", "Here k is in the reciprocal vectors of the cell that is given."], "caution": "Some of these results are doubtful; see the notes after them.", "structure": {"cell": {"a": 4.367, "b": 7.592, "c": 8.025, "alpha": 66.25, "beta": 87.29, "gamma": 80.66}, "sites": [["Pd", "1a", 0, 0, 0], ["Se", "2i", 0.065, 0.5177, 0.7607], ["Se", "2i", 0.156, 0.73, 0.2859], ["Se", "2i", 0.1749, 0.2142, 0.4879], ["Br", "2i", 0.4026, 0.831, 0.8674]], "relaxed_in": "r²SCAN+rVV10", "starting_structure": "a calculated one from the Materials Project"}, "values": {"electron_frohlich_coupling": 1.46, "electron_polaron_binding_meV": 17, "electron_polaron_mass_m_e": 1.4, "hole_frohlich_coupling": 1.03, "hole_polaron_binding_meV": 13, "hole_polaron_mass_m_e": 1.5, "mean_longitudinal_polar_phonon_meV": 12}, "ground_state": {"method": "r²SCAN+rVV10", "program": "dft", "energy_above_hull_meV_per_atom": 4, "magnetic_order": "none"}, "notes_on_the_results": {"notes": ["ε∞ is 7.88 and ε₀ is 9.83, and 1/ε∞ − 1/ε₀, as a mean over directions, is 0.0266. The longitudinal polar modes that screen most lie between 7 and 16 meV.", "Electrons, at the zone-boundary point k = (0.5, 0.5, 0.5): the conductivity mass is 0.86, and α uses ⟨√m⟩² = 2.2. Summed over the polar modes, α is 1.46, and with a mean phonon of 11 meV the length √(ħ/2mω) is 12.5 Å. The polaron is bound by 16.7 meV, and its mass is 1.4. With the band's anisotropy, the coupling adds to the polaron's mass, to first order, as α = 2.66 would in a round band. By direction and band, the masses run from about 0.29 to 20 or more, so one mass stands for them only roughly. Another valley at a point near k = (0.12, 0.34, −0.21), 0.07 eV further from the gap, is left out.", "Holes, at the zone-boundary point k = (0.5, 0.5, 0.5): the conductivity mass is 1.2, and α uses ⟨√m⟩² = 1.3. Summed over the polar modes, α is 1.03, and with a mean phonon of 12 meV the length √(ħ/2mω) is 15.4 Å. The polaron is bound by 12.5 meV, and its mass is 1.5. With the band's anisotropy, the coupling adds to the polaron's mass, to first order, as α = 1.26 would in a round band. By direction and band, the masses run from about 0.73 to 4.2 or more, so one mass stands for them only roughly.", "Each band within 0.12 eV of an edge is calculated out to 0.4 Å⁻¹ from it, and interpolated smoothly between the calculated directions. The conductivity mass is from the carriers' mean squared speed in those bands, by Boltzmann's weights. Their kT is set to two fifths of the phonons' energy, so that a parabolic band's current would be carried at that energy.", "For the coupling and the range of masses, a band is taken as a parabola in each direction, which understates α and the polaron's mass where it flattens further out. Where it doesn't reach the phonons' energy, the parabola is fitted where it comes nearest to that, and is rough. In the coupling, a split-off band counts by its Boltzmann factor at 300 K, or is left out if it's over 0.04 eV away and flat in some direction. A polaron's mass is the conductivity mass times the factor that Feynman's whole solution gives for the ellipsoid that best fits its band.", "With so narrow a calculated gap, ε∞ and a light band's mass can be far off, and the polarons' values with them.", "The remaining notes are on the crystal's structure and ground state.", "In our tests on compounds of Rh, Ir, Pd, Pt or Au with oxygen or a halogen, so narrow a gap in r²SCAN+rVV10 was typically 45 to 65% narrower than HSE06's, which may itself be too wide."]}, "run_times": {"this_property": ["r²SCAN+rVV10 finite-difference Γ-point phonons with their ground state (9 atoms, 96 k-points): 2.9 min on 16 vCPUs (Intel Xeon).", "r²SCAN DFPT permittivity and Born charges with their ground state (9 atoms, 96 k-points, further k-points of its own for the field's response): 61 s on 16 vCPUs (AMD EPYC).", "r²SCAN+rVV10 single point with band energies, 4 runs (9 atoms, 96 k-points): from 6 s (bands at 15 k-points) to 28 s (bands at 189 k-points) on 16 vCPUs (Intel Xeon), summing to 57 s.", "r²SCAN+rVV10 single point with band energies (9 atoms, 96 k-points, bands at 190 k-points): 58 s on 4 vCPUs (Intel Xeon).", "Together these used 81 vCPU-minutes."]}}